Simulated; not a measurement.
{"formula": "Ba2Mo3O10", "space_group": "C2/m", "property": "relaxed structure and formation energy", "method": {"name": "r²SCAN+U (U = 2.7 eV on Mo)", "program": "dft", "known_error": "On oxides and halides with a U in our tests, it missed measured formation enthalpies by 0.03 eV per atom and volumes by 1% on average. Its competing phases and elements may have used any of our builds. Put on one zero, their energies agreed within 0.13 meV per atom in nine of ten, but about one magnetic run in fifty ended in another state."}, "notes": ["A learned potential took the relaxation's first steps, and DFT finished it. No distortion of lower symmetry was looked for, except any that an order of spins or orbitals brings, so the crystal may be unstable against one.", "The hull is built from a list of measured and predicted phases of these elements, in the same method. Most of those were relaxed by a learned potential and then loosely by DFT, which in a few left the potential's cell as it was.", "The energies of the metals with a U, and of O₂, F₂ and Cl₂, each have a shift that is fitted to measured formation enthalpies.", "A label such as Ba1 counts that element's sites, in the structure's order.", "The formation energy is relative to bcc Ba, Mo's fitted energy and O₂'s fitted energy.", "Our list of phases has no other structure of this formula, so none was compared.", "The gap in r²SCAN+U may be too narrow, but a U on Mo or W can also open a gap in a crystal that is really a metal.", "r²SCAN+U can choose the wrong magnetic order, or give one to a crystal that really has none.", "A U can give moments to a compound with one d electron that really has none, as it does the metal SrVO₃, and VO₂, whose ions really pair."], "caution": "Some of these results are doubtful; see the notes after them.", "structure": {"cell": {"a": 18.464, "b": 6.118, "c": 7.851, "beta": 113.03}, "sites": [["Ba", "4i", 0.1088, 0, 0.7203], ["Ba", "4i", 0.2106, 0, 0.3123], ["Mo", "4g", 0, 0.2384, 0], ["Mo", "4i", 0.3161, 0, 0.9856], ["Mo", "4i", 0.4215, 0, 0.5423], ["O", "4e", 0.25, 0.25, 0], ["O", "4h", 0, 0.2992, 0.5], ["O", "4i", 0.024, 0, 0.1807], ["O", "4i", 0.2735, 0, 0.7375], ["O", "4i", 0.3681, 0, 0.2473], ["O", "4i", 0.473, 0, 0.8014], ["O", "8j", 0.1027, 0.2672, 0.0194], ["O", "8j", 0.1427, 0.2744, 0.4819]], "relaxed_in": "r²SCAN+U (U = 2.7 eV on Mo)", "before_relaxation": {"source": "a calculated one from the Alexandria database", "space_group": "C2/m", "cell": {"a": 18.79, "b": 6.253, "c": 7.893, "beta": 113.21}, "sites": [["Ba", "4i", 0.1087, 0, 0.7191], ["Ba", "4i", 0.2099, 0, 0.3117], ["Mo", "4g", 0, 0.2413, 0], ["Mo", "4i", 0.3171, 0, 0.9816], ["Mo", "4i", 0.42, 0, 0.534], ["O", "4e", 0.25, 0.25, 0], ["O", "4h", 0, 0.2986, 0.5], ["O", "4i", 0.0231, 0, 0.179], ["O", "4i", 0.2714, 0, 0.7319], ["O", "4i", 0.3686, 0, 0.2513], ["O", "4i", 0.4735, 0, 0.8054], ["O", "8j", 0.104, 0.2639, 0.0201], ["O", "8j", 0.1424, 0.2742, 0.4762]]}}, "values": {"formation_energy_eV_per_atom": -2.453, "energy_above_hull_meV_per_atom": 90, "band_gap_eV": 1.19, "gap_is_direct": true, "least_direct_gap_eV": 1.19, "density_g_per_cm3": 5.88, "volume_Å3_per_atom": 13.6, "magnetic_order": "antiferromagnetic", "kind_of_order_is_decided_in_this_method": true, "net_moment_μB_per_formula_unit": 0.0, "dimensions_of_bonding": 3, "is_polar": false, "nearest_neighbours_Å": {"Mo–O": 1.78, "Ba–O": 2.73}, "neighbours": {"Ba1": "12 O at 2.76 to 3.09 Å [distorted BaO₁₂ cuboctahedron]", "Ba2": "13 O at 2.73 to 3.21 Å", "Mo1 and Mo2": "6 O at 1.79 to 2.15 Å [MoO₆ octahedron, uneven bonds, angles 84 to 101°]", "Mo3": "6 O at 1.78 to 2.13 Å [MoO₆ octahedron, uneven bonds, angles 75 to 102°]", "O1": "2 Mo at 1.99 Å (180° apart) and 4 Ba (2 at 3.08 and 2 at 3.21 Å)", "O2": "2 Mo at 2.02 Å (105° apart) and 2 Ba at 2.77 Å", "O3": "2 Mo at 1.96 Å (96° apart) and 2 Ba at 2.85 and 3.19 Å", "O4": "1 Mo at 1.79 Å and 4 Ba (1 at 2.99, 1 at 3.08 and 2 at 3.11 Å)", "O5": "2 Mo at 1.90 and 2.13 Å (177° apart) and 3 Ba (2 at 3.09 and 1 at 3.14 Å)", "O6": "3 Mo (1 at 1.88 and 2 at 2.15 Å)", "O7": "2 Mo at 1.85 and 2.08 Å (142° apart) and 2 Ba at 2.89 and 2.90 Å", "O8": "1 Mo at 1.78 Å and 3 Ba (1 at 2.73, 1 at 2.76 and 1 at 2.90 Å)"}, "shortest_distances_of_other_pairs_Å": {"Mo–Mo": 2.92, "Ba–Mo": 3.57}, "lowest_mixture_of_other_formulas": [{"formula": "BaMoO4", "space_group": "I4_1/a", "share_of_atoms": 0.8, "formation_energy_eV_per_atom": -2.666, "structure_is_from": "the Materials Project"}, {"formula": "MoO2", "space_group": "P4_2/mnm", "share_of_atoms": 0.2, "formation_energy_eV_per_atom": -2.052, "structure_is_from": "the Materials Project"}], "energy_above_that_mixture_meV_per_atom": 90}, "notes_on_the_results": {"notes": ["Through its 12 O, Ba1 shares faces with 4 Ba and 5 Mo, edges with 1 Ba and 2 Mo, and corners with 5 Ba and 2 Mo. Through its 13 O, Ba2 shares faces with 6 Ba and 4 Mo, edges with 2 Mo, and corners with 5 Ba and 3 Mo. Through its 6 O, Mo1 shares edges with 4 Ba and 2 Mo, and corners with 4 Mo (Mo–O–Mo 131 to 142°). Through its 6 O, Mo2 shares faces with 6 Ba, and corners with 1 Ba and 5 Mo (Mo–O–Mo 142 to 180°). Through its 6 O, Mo3 shares faces with 3 Ba, an edge with 1 Mo, and corners with 4 Ba and 3 Mo (Mo–O–Mo 131 to 177°).", "Occupations of the d shells' natural orbitals, out of 1 for each spin, with U = 2.7 eV on Mo: Mo1, majority 0.97, 0.40 × 2, 0.36 × 2 and minority 0.38, 0.35, 0.33, 0.30, 0.17; Mo2, majority 0.93, 0.41, 0.38 × 2, 0.33 and minority 0.38, 0.33 × 3, 0.26; Mo3, 0.42, 0.40, 0.38, 0.36 × 2 in both spins.", "The electrons with a U may settle in several states, and this is the lowest that a search found in this cell.", "The band gap is direct, at a point near k = (0.16, 0.47, 0.01). The valence bands are as high at the zone-boundary point k = (0.5, 0.5, 0), to within 0.01 eV. Here k is in the reciprocal axes of the conventional cell.", "A U works against bonds between atoms of Mo or W, and favours moments in their place. In our tests the U stretched the Mo–Mo pairs of four halides 0.6 to 0.7 Å beyond their measured lengths, which r²SCAN alone missed by 0.2 to 0.3. It stretched two other crystals' by 0.2, and left several as they were. In this crystal, atoms of Mo or W have moments, and their polyhedra share edges or faces. Not all such neighbours really bond. But if these do, their moments, their couplings and the gap may be false, and a form with shorter bonds may be more stable. An oxide may also seem much more stable than it is: of 36 with such moments, the U lowered the energy above the hull in 28, and by over 100 meV per atom in 11."]}, "run_times": {"relaxation_and_ground_state": ["The learned potential PET-MAD, first guess at the structure, which DFT may not use (30 atoms): 14 s on 4 vCPUs (Intel Xeon).", "r²SCAN+U single point, 32 runs: from 9 s (30 atoms, 72 k-points, light settings) to 2.0 min (60 atoms, 36 k-points, spin-polarised, light settings) on 16 vCPUs, summing to 19 min.", "r²SCAN+U search for the lowest filling of the orbitals, 2 runs (30 atoms, spin-polarised, light settings): 56 s (8 k-points) and 16 min (9 k-points) on 4 vCPUs (AMD EPYC).", "r²SCAN+U relaxation, 3 runs (30 atoms, spin-polarised): from 38 s (48 k-points, 7 steps) to 2.1 min (120 k-points, 12 steps) on 16 vCPUs (AMD EPYC), summing to 3.8 min.", "r²SCAN+U relaxation, 2 runs (spin-polarised): 11 min (30 atoms, 48 k-points, 10 steps) and 23 min (60 atoms, 3×3×3 k-mesh, 14 steps) on 16 vCPUs (AMD EPYC).", "r²SCAN+U single point, 6 runs (30 atoms, spin-polarised): from 33 s (18 k-points, light settings) to 2.8 min (72 k-points, light settings) on 16 vCPUs, summing to 10 min.", "r²SCAN+U single point with band energies, 3 runs (30 atoms, 96 k-points, spin-polarised): from 73 s (bands at 15 k-points) to 2.8 min (bands at 146 k-points) on 16 vCPUs (AMD EPYC), summing to 5.3 min.", "Together these used 20 vCPU-hours."]}}